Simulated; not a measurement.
{"formula": "C12H17PS", "space_group": "P1", "property": "band gap", "method": {"name": "HSE06, without phonons or spin–orbit coupling, but for the values that name the coupling", "program": "dft", "known_error": "In our tests on crystals of molecules or rare-gas atoms, HSE06's gap was 2 to 4.6 eV narrower than our G₀W₀'s and 3.8 narrower than one measured band gap, though 0.3 above one edge of absorption."}, "notes": ["HSE06's band edges were sought on its k-mesh, at points where the ground state's bands lie at or near their edges, and where its own levels pointed to a narrower gap. So a place that symmetry doesn't fix is usually taken from those bands, and is only rough.", "Coordinates of k are in the reciprocal axes of the conventional cell."], "structure": {"cell": {"a": 7.013, "b": 8.947, "c": 9.89, "alpha": 75.68, "beta": 84.7, "gamma": 83.24}, "sites": [["C", "1a", 0, 0, 0], ["C", "1a", 0.0164, 0.5415, 0.6759], ["C", "1a", 0.0241, 0.9619, 0.7655], ["C", "1a", 0.1187, 0.1974, 0.221], ["C", "1a", 0.1412, 0.4745, 0.5668], ["C", "1a", 0.1313, 0.1002, 0.3723], ["C", "1a", 0.1493, 0.3667, 0.2037], ["C", "1a", 0.1599, 0.9292, 0.3691], ["C", "1a", 0.1863, 0.046, 0.9801], ["C", "1a", 0.2098, 0.0071, 0.7457], ["C", "1a", 0.2901, 0.0497, 0.8522], ["C", "1a", 0.3259, 0.9102, 0.2607], ["C", "1a", 0.3424, 0.7604, 0.2125], ["C", "1a", 0.5042, 0.6452, 0.8673], ["C", "1a", 0.625, 0.2219, 0.418], ["C", "1a", 0.6446, 0.3734, 0.3432], ["C", "1a", 0.6431, 0.1807, 0.5616], ["C", "1a", 0.6653, 0.5336, 0.8251], ["C", "1a", 0.6824, 0.4835, 0.412], ["C", "1a", 0.6817, 0.2902, 0.6307], ["C", "1a", 0.7004, 0.4429, 0.5562], ["C", "1a", 0.8455, 0.5072, 0.9089], ["C", "1a", 0.9194, 0.9592, 0.8926], ["C", "1a", 1.0113, 0.4378, 0.8245], ["H", "1a", 0.003, 0.1276, 0.4366], ["H", "1a", 0.0277, 0.8935, 0.341], ["H", "1a", 0.0627, 0.6537, 0.6786], ["H", "1a", 0.0359, 0.4204, 0.2649], ["H", "1a", 0.1017, 0.3603, 0.5658], ["H", "1a", 0.1504, 0.4283, 0.8695], ["H", "1a", 0.1271, 0.5496, 0.4621], ["H", "1a", 0.1472, 0.4322, 0.095], ["H", "1a", 0.1935, 0.8538, 0.4711], ["H", "1a", 0.2124, 0.748, 0.1649], ["H", "1a", 0.255, 0.1309, 0.4161], ["H", "1a", 0.2927, 0.4617, 0.5896], ["H", "1a", 0.2931, 0.0084, 0.6476], ["H", "1a", 0.2877, 0.3764, 0.2414], ["H", "1a", 0.365, 0.6619, 0.3018], ["H", "1a", 0.3831, 0.6631, 0.8011], ["H", "1a", 0.4337, 0.0872, 0.8374], ["H", "1a", 0.4641, 0.7548, 0.1359], ["H", "1a", 0.4609, 0.9182, 0.305], ["H", "1a", 0.4518, 0.5984, 0.9753], ["H", "1a", 0.5526, 0.7589, 0.8589], ["H", "1a", 0.6089, 0.4215, 0.8391], ["H", "1a", 0.5984, 0.1363, 0.3628], ["H", "1a", 0.6299, 0.4047, 0.2312], ["H", "1a", 0.6305, 0.062, 0.6192], ["H", "1a", 0.6968, 0.6024, 0.3552], ["H", "1a", 0.6966, 0.2547, 0.7425], ["H", "1a", 0.7731, 0.9273, 0.9086], ["H", "1a", 0.8178, 0.4317, 1.0125], ["H", "1a", 0.8804, 0.6182, 0.9237], ["H", "1a", 0.9147, 0.9975, 0.0976], ["H", "1a", 0.9598, 0.9298, 0.6823], ["H", "1a", 0.986, 0.3201, 0.8214], ["H", "1a", 0.978, 0.1886, 0.1847], ["P", "1a", 0.2994, 0.0906, 0.1213], ["P", "1a", 0.7591, 0.588, 0.6409], ["S", "1a", 0.5408, 0.1856, 0.0584], ["S", "1a", 0.6859, 0.8, 0.535]], "relaxed_in": "r²SCAN+rVV10", "starting_structure": "a measured one from the Crystallography Open Database"}, "values": {"band_gap_eV": 4.41, "gap_type": "indirect", "valence_top_at": "zone-boundary point k = (0, 0, 0.5)", "conduction_bottom_at": "near k = (0.33, −0.2, 0.47)", "least_direct_gap_eV": 4.44, "least_direct_gap_at": "near k = (−0.26, 0.29, 0.51)", "band_gap_with_spin_orbit_eV": 4.41}, "ground_state": {"method": "r²SCAN+rVV10", "program": "dft", "energy_above_hull_meV_per_atom": 76, "band_gap_eV": 3.6, "magnetic_order": "none"}, "notes_on_the_results": {"notes": ["Spin–orbit coupling doesn't change the gap in r²SCAN on this structure, and so is taken not to change HSE06's.", "The remaining notes are on the crystal's structure and ground state.", "Its volume ends 6% smaller than in the measured structure from which it began. The calculation leaves out thermal and zero-point expansion."]}, "run_times": {"this_property": ["HSE06 single point with band energies (62 atoms, 12 k-points, bands at 8 k-points): 46 s on 16 vCPUs (AMD EPYC).", "r²SCAN single point, 2 runs (62 atoms): 7 s (18 k-points) and 34 s (80 k-points) on 16 vCPUs (AMD EPYC).", "r²SCAN single point with band energies, 3 runs (62 atoms, 18 k-points): from 22 s (bands at 30 k-points) to 69 s (bands at 96 k-points) on 16 vCPUs, summing to 2.1 min.", "r²SCAN+SOC single point with band energies (62 atoms, 18 k-points, with a search for the band edges over many further k-points): 92 s on 16 vCPUs (AMD EPYC).", "Together these used 82 vCPU-minutes.", "Of these, the runs added for a study of the band edges with spin–orbit coupling (methods run: r²SCAN, r²SCAN+SOC) used 69 vCPU-minutes.", "A calculation may also rest on runs that weren't added for it."]}}